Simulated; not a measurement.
{"formula": "TiTa2W", "space_group": "P4/mmm", "property": "relaxed structure and formation energy", "method": {"name": "r²SCAN", "program": "dft", "known_error": "On alloys and other crystals with few anions or none in our tests, it missed measured formation enthalpies by 0.05 eV per atom and volumes by 1.5% on average. Its competing phases and elements may have used any of our builds. Put on one zero, their energies agreed within 0.13 meV per atom in nine of ten, but about one magnetic run in fifty ended in another state."}, "notes": ["A learned potential took the relaxation's first steps, and DFT finished it. No distortion of lower symmetry was looked for, except any that an order of spins or orbitals brings, so the crystal may be unstable against one.", "The values with spin–orbit coupling rest on a further run, with no atom moved and the spins started along c. All the others leave it out.", "The hull is built from a list of measured and predicted phases of these elements, in the same method. Most of those were relaxed by a learned potential and then loosely by DFT, which in a few left the potential's cell as it was.", "In our tests the cohesive energies of 22 transition metals missed by 0.4 eV per atom on average, and a compound carries its elements' errors in proportion.", "The states at the Fermi level are averaged over about 0.1 eV.", "The formation energy is relative to ω-Ti (lower in r²SCAN than its usual form), bcc Ta and bcc W.", "r²SCAN can give a metal moments that are too large, or that the real one lacks, and can choose the wrong order."], "caution": "Some of these results are doubtful; see the notes after them.", "values": {"formation_energy_eV_per_atom": -0.008, "energy_above_hull_meV_per_atom": 51, "cohesive_energy_eV_per_atom": 7.15, "band_gap_eV": 0.0, "states_at_fermi_level_per_eV_per_atom": 0.97, "unenhanced_sommerfeld_coefficient_mJ_per_K2_per_mol_of_atoms": 2.3, "density_g_per_cm3": 14.39, "volume_Å3_per_atom": 17.12, "magnetic_order": "antiferromagnetic", "kind_of_order_is_decided_in_this_method": true, "net_moment_μB_per_formula_unit": 0.0, "formation_energy_with_spin_orbit_eV_per_atom": -0.01, "band_gap_with_spin_orbit_eV": 0.0, "states_at_fermi_level_with_spin_orbit_per_eV_per_atom": 0.99, "dimensions_of_bonding": 3, "is_polar": false, "nearest_neighbours_Å": {"Ta–W": 2.81, "Ti–Ta": 2.81}, "neighbours": {"Ti": "8 Ta at 2.81 Å, 2 Ti at 3.24 Å and 4 W at 3.25 Å", "Ta": "4 Ti at 2.81 Å, 4 W at 2.81 Å and 6 Ta (2 at 3.24 and 4 at 3.25 Å)", "W": "8 Ta at 2.81 Å, 2 W at 3.24 Å and 4 Ti at 3.25 Å"}, "lowest_mixture_of_other_formulas": [{"formula": "Ta2W", "space_group": "I4/mmm", "share_of_atoms": 0.75, "formation_energy_eV_per_atom": -0.079, "structure_is_from": "Alexandria"}, {"formula": "Ti", "share_of_atoms": 0.25}], "energy_above_that_mixture_meV_per_atom": 51}, "structure": {"cell": {"a": 4.597, "c": 3.241}, "sites": [["Ti", "1a", 0, 0, 0], ["Ta", "2e", 0, 0.5, 0.5], ["W", "1c", 0.5, 0.5, 0]], "relaxed_in": "r²SCAN", "before_relaxation": {"source": "a calculated one from the Alexandria database", "space_group": "P4/mmm", "cell": {"a": 4.599, "c": 3.256}, "sites": [["Ti", "1a", 0, 0, 0], ["Ta", "2e", 0, 0.5, 0.5], ["W", "1c", 0.5, 0.5, 0]]}}, "notes_on_the_results": {"notes": ["Another structure of this formula, one from the Materials Project in space group Fm-3m, lies 10 meV per atom below the crystal. That structure has a formation energy of −0.018 eV per atom and 17.1 Å³ per atom, and is listed with 4 atoms in its primitive cell. On its own mesh of k-points, that structure's gap is zero in r²SCAN.", "In its magnetic order, a distortion strains the crystal by up to 0.6%, which is averaged out in the structure that is given."]}, "run_times": {"relaxation_and_ground_state": ["The learned potential PET-MAD, first guess at the structure, which DFT may not use (4 atoms): 11 s on 4 vCPUs (Intel Xeon).", "r²SCAN single point, 8 runs: from 4 s (4 atoms, 448 k-points, light settings) to 23 s (8 atoms, 256 k-points, spin-polarised, light settings) on 4 vCPUs (Intel Xeon), summing to 90 s.", "r²SCAN single point, 2 runs (spin-polarised): 19 s (16 atoms, 128 k-points, light settings) and 53 s (8 atoms, 1,536 k-points) on 16 vCPUs (Intel Xeon).", "r²SCAN relaxation, 2 runs (4 atoms, 512 k-points, spin-polarised, 5 steps): 17 to 21 s each on 4 vCPUs (Intel Xeon).", "r²SCAN relaxation, 4 runs (spin-polarised): from 21 s (4 atoms, 3,072 k-points, 5 steps) to 42 s (8 atoms, 1,536 k-points, 4 steps) on 16 vCPUs (Intel Xeon), summing to 1.9 min.", "r²SCAN single point, 2 runs (8 atoms, 224 k-points, spin-polarised, light settings): 32 to 35 s each on 4 vCPUs (Intel Xeon).", "r²SCAN single point with band energies (8 atoms, 1,536 k-points, bands at 260 k-points, spin-polarised): 51 s on 16 vCPUs (Intel Xeon).", "r²SCAN single point with density of states (8 atoms, 175 k-points, 1,400-point k-mesh for the density of states, spin-polarised): 17 s on 16 vCPUs (Intel Xeon).", "r²SCAN+SOC single point with density of states (8 atoms, 175 k-points, 1,400-point k-mesh for the density of states): 71 s on 16 vCPUs (Intel Xeon).", "Together these used 1.7 vCPU-hours."]}}